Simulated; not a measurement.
{"formula": "MgZnO2", "space_group": "R-3m", "property": "point defect", "of": {"defect": "Zn vacancy"}, "method": {"name": "r²SCAN supercell at one k-point, searched from several starting structures in PBEsol, corrected for its size, and set against HSE06's band edges", "program": "VASP 6.6.1, with our DFT code for the band edges and the permittivity, and pydefect 0.10.1 for the correction", "known_error": "This sort of defect wasn't checked systematically, but donors' levels deeper than 0.1 eV were 0.4 eV from measured ones on average, and anion vacancies' 0.6 eV, and localised holes were up to 0.8 eV too deep; formation energies were 0.5 eV off for Schottky and Frenkel pairs, nearly all in halides, and a like calculation of neutral oxygen vacancies was 0.8 eV off."}, "notes": ["Charges from +2 to −2 were calculated, in a supercell of 80 atoms whose images lie 9.9 Å apart. There, at one mean-value k-point, away from Γ, VASP relaxed 24 defect structures with PBEsol, and then, with r²SCAN, the best at each charge that the defect held. A relaxation stops, often at its first step in the second functional, once it is predicted to gain under 4 meV more in the first or 8 meV in the second, and that gain is counted. One that runs out of steps may have up to 50 meV left. The size correction (after Kumagai and Oba) uses a static permittivity of 14.0 to 16.5 by axis.", "At a charge of 0 or above, the vacancy's holes can bond the anions around it in many ways. So further starting structures brought those anions together, or moved one towards the empty site. The most promising new structures, if any, were also relaxed in r²SCAN, and count where it finds them clearly lower. A still lower one isn't ruled out.", "The remaining notes are on the crystal's structure and ground state.", "The gap in r²SCAN is typically 20 to 30% too narrow, by our tests."], "caution": "Some of these results are doubtful; see the notes after them.", "values": {"host_band_gap_eV": 4.47, "stable_charges": null, "transition_levels": [{"charges": "0/-1", "above_valence_band_eV": null, "below_conduction_band_eV": null}, {"charges": "-1/-2", "above_valence_band_eV": 1.05, "below_conduction_band_eV": 3.42, "kind": "hole localised at the defect"}], "formation_energy_with_fermi_level_at_valence_band_top_eV": {"+2": 3.57, "0": null, "-1": 4.55, "-2": 5.6}, "formation_energy_with_fermi_level_in_mid_gap_eV": 1.13, "growth_for_these_energies": {"favours_the_defect": "most", "chemical_potentials_from_elements_at_0_K_eV": {"Zn": -2.17}, "in_equilibrium_with": ["the phases into which the crystal would decompose, in its place", "O₂ gas at 1000 K and 1 bar", "solid ZnO from the Materials Project"]}, "opposite_growth": {"chemical_potentials_from_elements_at_0_K_eV": {"Zn": 0.0}, "in_equilibrium_with": ["the phases into which the crystal would decompose, in its place", "elemental Zn"], "adds_to_formation_energy_eV": 2.17}, "unpaired_electrons": {"-1": 1, "-2": 0}}, "structure": {"cell": {"a": 3.001, "c": 14.626}, "sites": [["Mg", "3a", 0, 0, 0], ["Zn", "3b", 0, 0, 0.5], ["O", "6c", 0, 0, 0.2523]], "relaxed_in": "r²SCAN", "starting_structure": "a calculated one from the Alexandria database"}, "ground_state": {"method": "r²SCAN", "program": "our DFT code", "energy_above_hull_meV_per_atom": 50, "magnetic_order": "none"}, "notes_on_the_results": {"notes": ["Aligned by the mean electrostatic potential, HSE06's valence-band top lies 0.92 eV below r²SCAN's, and its conduction-band bottom 0.19 eV above r²SCAN's, whose gap is 3.36 eV with the supercell's settings. Unless it is said below, a deep level stays put while those edges move, so its depth changes by that edge's shift.", "The level (0/−1) isn't given: a further hole may well be held like the one before it, but this method can't show how deeply. At the level (−1/−2) the hole is localised on a single O (one with 3 Mg and 2 Zn neighbours). Its energy is taken from the orbital that it empties, in the distorted cell with that orbital filled, since r²SCAN would spread it out, and moves with the valence-band top from r²SCAN to HSE06. In our tests holes that spread this far over their neighbours came out 0.2 to 0.3 eV too deep in a cell of the usual size.", "At a charge of −2, its 6 nearest O (at first 2.14 Å away) move about 0.1 Å outwards. At a charge of +2, one O atom nearby moves 1.8 Å, into the empty site, and then has 2 O at 1.49 Å. At a charge of −1 the defect has the localised hole. 52% of its orbital is on one O, with 8% on another O and 6% on one Zn nearby. The first O's 3 bonds to Mg, of 2.00 to 2.06 Å, lengthen by 0.05 Å, and its 2 bonds to Zn, of 2.06 Å, lengthen by 0.11 Å.", "At a charge of 0 it or the atoms near it can rearrange, but the best such structure that was found misses being stable by 0.68 eV where it comes nearest: its 6 nearest O (at first 2.14 Å away) move by up to 0.2 Å outwards and 0.5 Å inwards, and two O have formed a bond of 1.57 Å.", "These energies put the crystal 50 meV per atom above its competing phases of other formulas, so it is taken as level with them, which narrows the chemical potentials' range or fixes them.", "The following capture's numbers are only for information, and aren't settled, since the carrier is loosely trapped, and in GaN such a one's emission came out 0.8 eV too low. At a charge of −1 the defect can capture an electron from the conduction-band bottom, which frees 3.42 eV. The atoms then move, by 1.5 amu^½ Å in mass-weighted distance, and give 0.82 eV to phonons, so the emission peaks at 2.59 eV. Of that relaxation, 0.40 eV is the correction for the cell's size, mostly for the ions' polarisation beyond it. The motion and its forces are only those within the cell. By the forces that set off that motion, the phonons' mean energy is 60 meV, and so the Huang–Rhys factor is 14. That makes the band 0.52 eV wide at half its height in the cold, and 0.58 eV at 300 K. The two states' parabolas cross 2.0 eV up, which is the classical barrier to capture without light. Any error in HSE06's gap passes into these energies.", "These further numbers aren't settled. By r²SCAN's own states, at +2, +1, 0 and −2, without the trapped one, (+2/−2) lies 0.51 eV above the valence-band top.", "With the Fermi level at the valence-band top, Mg on Zn's site and a distant vacancy of Mg together cost 1.1 eV less, so there this vacancy may turn into such a pair. By this method a hole also traps itself in the perfect crystal, by 0.42 eV, so no more than the rest of its depth binds it to the defect. Whether a charge more positive than 0 is stable isn't known, since that turns on an energy that this method can't give.", "These numbers aren't settled, and are only for information. The charges that came out stable are +2, −1 and −2. With the Fermi level at the valence-band top, the formation energy came out at 4.13 eV at a charge of +1 and 4.44 eV or less at 0. A bound isn't a run's energy, but that of the next charge with a weakly bound carrier added. Counted from the valence-band top, the runs put the level (+2/−1) at 0.32 eV.", "O₂ is taken as no richer than at 1000 K and 1 bar, and all else is at 0 K. With the Fermi level less than 1.67 eV below the conduction-band bottom its energy is below zero, so it would form until it had pushed the Fermi level back. No growth is in equilibrium with so unstable a crystal. Its own atoms' chemical potentials are on average 0.05 eV higher than those that are used, and one element's may be many times that, which would shift the formation energies, but not the levels.", "Only the nearest neighbours are listed, so longer bonds may be left out. HSE06 often makes so wide a gap too narrow, by a few tenths of an eV or, in the widest, by over 2 eV, so levels may lie further from one edge or both than is given, and one just inside the true gap may be missed. The edges' error also passes into the formation energies of charged states, and of those with a shallow or localised carrier."]}, "run_times": {"this_property": ["Our DFT code, r²SCAN single point (4 atoms, 256 k-points): 5 s on 4 vCPUs (AMD EPYC).", "Our DFT code, HSE06 single point with band energies (4 atoms, 196 k-points, bands at 2 k-points): 9 s on 16 vCPUs (AMD EPYC).", "Our DFT code, r²SCAN single point with band energies (4 atoms, 500 k-points, bands at 4 k-points): 3 s on 4 vCPUs (AMD EPYC).", "Our DFT code, r²SCAN DFPT Γ-point phonons, permittivity and Born charges with their ground state (4 atoms, 256 k-points, further k-points of its own for the field's response): 10 s on 4 vCPUs (AMD EPYC).", "pydefect, finite-size charge corrections, 23 runs: 2 to 4 s each on 4 vCPUs (Intel Xeon), summing to 49 s.", "Its runs, timed or not, include those on the perfect crystal, and any on an element, but not those behind its hull of competing phases."]}}